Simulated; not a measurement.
{"formula": "CsLi2Br3", "space_group": "Pbcn", "property": "band gap", "method": {"name": "HSE06, without phonons or spin–orbit coupling, but for the values that name the coupling", "program": "dft"}, "notes": ["The change that spin–orbit coupling makes to the gap is from HSE06 made self-consistent with it.", "Coordinates of k are in the reciprocal axes of the conventional cell."], "structure": {"cell": {"a": 13.015, "b": 7.729, "c": 7.163}, "sites": [["Cs", "4c", 0, 0.1937, 0.25], ["Li", "8d", 0.1875, 0.3514, 0.7322], ["Br", "4c", 0, 0.6773, 0.25], ["Br", "8d", 0.2378, 0.0941, 0.5465]], "relaxed_in": "r²SCAN+rVV10", "starting_structure": "a guess, made by putting other elements into another crystal's structure, and relaxing or resizing it with learned potentials"}, "values": {"band_gap_eV": 5.76, "gap_type": "direct", "valence_top_at": "Γ", "conduction_bottom_at": "Γ", "least_direct_gap_eV": 5.76, "band_gap_with_spin_orbit_eV": 5.63, "least_direct_gap_with_spin_orbit_eV": 5.63}, "ground_state": {"method": "r²SCAN+rVV10", "program": "dft", "energy_above_hull_meV_per_atom": 7, "band_gap_eV": 5.2, "magnetic_order": "none"}, "notes_on_the_results": {"notes": ["The valence bands are as high at the zone-boundary point k = (0.5, 0, 0), to within 0.01 eV."], "on_the_method": {"known_error": "In our tests on ten ionic halides to which it gave 4 to 6 eV, HSE06 was 1.1 to 2.6 eV narrower than the measured band gap."}}, "run_times": {"this_property": ["HSE06 single point with band energies (24 atoms, 8 k-points, bands at 5 k-points): 24 s on 32 vCPUs (Intel Xeon).", "r²SCAN+SOC single point with band energies (24 atoms, 8 k-points, with a search for the band edges over many further k-points): 18 s on 16 vCPUs (Intel Xeon).", "HSE06+SOC single point with band energies (24 atoms, 8 k-points, bands at 1 k-point): 89 s on 32 vCPUs (Intel Xeon).", "r²SCAN single point (24 atoms, 18 k-points): 14 s on 4 vCPUs (Intel Xeon).", "r²SCAN single point (24 atoms, 72 k-points): 14 s on 16 vCPUs (Intel Xeon).", "r²SCAN single point with band energies, 2 runs (24 atoms, 18 k-points): 4 s (bands at 15 k-points) and 17 s (bands at 37 k-points) on 16 vCPUs.", "Together these used 75 vCPU-minutes."]}}